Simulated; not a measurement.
{"material": "Pt₃Pb on 4H-SiC(000-1)", "family": "contacts to silicon carbide", "design": {"semiconductor": "4H-SiC", "face": "(000-1)", "contact": "Pt3Pb"}, "name": "Pt₃Pb on 4H-SiC(000-1)", "semiconductor": "4H-SiC", "semiconductor_face": "(000-1)", "contact": "Pt3Pb", "contact_structure": "relaxed from COD 1523554", "contact_space_group": "Pm-3m", "spin": "none, so any magnetic order is left out", "terminating_element": null, "segregated_element": null, "method": "Periodic cells of alternating semiconductor and contact, each with two interfaces and its own orientation of the contact, which takes the strain. The learned potential PET-MAD chose each cell's endings and arrangement. Our DFT code then relaxed all but the semiconductor's middle in r²SCAN (PAW, 480 eV). A barrier joins r²SCAN's Fermi level to the bulk's HSE06 band edges through the electrostatic potential in that middle, with spin–orbit coupling in the valence edge. It is the named face's, and the interface energy is the mean of that face's and the opposite one's. The interface energy is against the bulk semiconductor and the strained contact, whose strain energy is the learned potential's, at the chemical potentials given, which are in the middle of any range that is left free, and against the pure element for any added atoms. That with no reservoir has each cell at the potentials that favour it least, of those that the two crystals allow. A relaxation has settled once its forces are under 0.12 eV/Å and the next step promises under 0.03 eV, or once they are under 0.35 eV/Å and two steps have gained under 0.03 eV.", "check_against_measurements": {"summary": "This method failed its comparison with measurements on such contacts. Against 8 published barriers of cleanly laid or reacted contacts on bare 6H-SiC, it was 0.39 eV off (root mean square), and 0.18 eV too high on average. Seven more, on oxygen-covered 3C-SiC, were 0.71 eV too low. Over all 15, the difference between two contacts was 0.51 eV off, which is worse than the 0.41 eV of predicting none, and had the right sign in only 12 of 23 pairs that differ by 0.2 eV or more. Most compounds, and interface energies, are unchecked. The calculated gaps are 0.11 to 0.14 eV under the measured ones in Hara's thesis (Kyoto University). So these values are this method's, and aren't known to be a real contact's.", "properties": {}}, "notes": ["on this polar face the barrier is rough, as the potential's slope in the semiconductor's middle is followed in a straight line to the face", "every interface is clean and at 0 K; the search lets the outer 3 to 4 Å of each crystal mix, which for a reactive metal can take up most or all of the contact, as that may be only 11 Å thick", "the search is short and can miss the lowest arrangement, and the barriers have no image lowering or band bending", "the k-mesh is shifted to leave out the zone's centre, so states at a band's very edge aren't sampled; a negative barrier means that the Fermi level lies in the band, and its size is rough", "VASP supplied the band edges' small steps from the k-mesh to the true extrema, and the spin–orbit shift", "the search could add or remove outer atoms, so the element that meets the contact needn't be the one that usually ends this face"], "caution": "Some of these results are doubtful; see the notes after them.", "electron_barrier_eV": 0.86, "hole_barrier_eV": 2.28, "hse06_band_gap_eV": 3.14, "interface_energy_J_per_m2": -0.61, "interface_energy_with_no_reservoir_J_per_m2": 0.2, "values_are": "means over the cells", "cells_without_a_result": 0, "barrier_standard_error_eV": 0.27, "barrier_standard_error_is": "from the 0.27 eV by which such a contact's cells usually scatter", "chemical_potentials_against_the_elements_eV": {"Si": -0.36, "C": -0.36, "Pt": -0.08, "Pb": -0.24}, "cells": [{"contact_face": "(111)", "contact_strains_percent": [6.3, 6.3], "area_angstrom2": 32.8, "formula": "C32Pb4Pt18Si40", "electron_barrier_eV": 0.86, "hole_barrier_eV": 2.28, "interface_energy_J_per_m2": -0.61, "rough_electron_barrier_at_the_opposite_face_eV": 2.01, "k_mesh": [6, 6, 1], "largest_force_eV_per_angstrom": 0.048, "relaxation_settled": true, "thickest_mixed_layer_angstrom": 4.0, "contact_atoms": 22, "contact_atoms_over_3.6_angstrom_from_the_semiconductors": 4, "structure_from_the_learned_potential": {"lattice_angstrom": [[6.152, 0.0, 0.0], [3.076, 5.327, 0.0], [2.755, 0.775, 36.627]], "species": ["Pb", "Pt", "Pt", "Pt", "Si", "Pt", "Pt", "Pt", "Si", "Si", "Si", "Si", "Si", "C", "C", "C", "C", "Si", "Si", "Si", "Si", "C", "C", "C", "C", "Si", "Si", "Si", "Si", "C", "C", "C", "C", "Si", "Si", "Si", "Si", "C", "C", "C", "C", "Si", "Si", "Si", "Si", "C", "C", "C", "C", "Si", "Si", "Si", "Si", "C", "C", "C", "C", "Si", "Si", "Si", "Si", "C", "C", "C", "C", "Si", "Si", "Si", "Si", "C", "C", "C", "C", "Si", "Si", "Si", "Si", "Pt", "Pt", "Pt", "Si", "Pt", "Pt", "Pt", "Pb", "Si", "Pt", "Pt", "Pb", "Pt", "Pt", "Pt", "Pb", "Pt"], "cartesian_positions_angstrom": [[3.473, 0.655, -15.538], [1.879, 3.172, -15.604], [5.244, 2.995, -15.629], [3.684, 4.824, -14.252], [6.656, 1.815, -14.166], [4.8, 2.589, -12.806], [6.034, 5.267, -12.76], [2.024, 2.892, -12.758], [5.29, 0.13, -12.557], [1.581, 2.673, -10.45], [4.637, 2.654, -10.433], [6.147, 5.321, -10.425], [6.115, 0.008, -10.358], [1.524, 0.892, -9.798], [6.179, 3.543, -9.783], [3.105, 3.555, -9.749], [4.581, 0.898, -9.719], [6.162, 3.551, -7.89], [1.535, 0.893, -7.888], [3.084, 3.553, -7.868], [4.603, 0.892, -7.856], [4.624, 4.444, -7.256], [6.15, 1.778, -7.251], [7.692, 4.439, -7.245], [3.065, 1.78, -7.241], [3.072, 1.779, -5.352], [4.618, 4.443, -5.359], [6.152, 1.778, -5.357], [7.69, 4.44, -5.355], [4.613, 0.89, -4.721], [6.152, 3.553, -4.719], [1.536, 0.889, -4.718], [3.078, 3.555, -4.72], [4.614, 0.888, -2.832], [6.152, 3.552, -2.832], [1.538, 0.888, -2.832], [3.076, 3.552, -2.832], [0.0, 0.0, -2.209], [7.69, 2.664, -2.209], [6.152, 5.327, -2.209], [4.614, 2.664, -2.209], [0.0, 0.0, -0.315], [7.69, 2.664, -0.315], [6.152, 5.327, -0.315], [4.614, 2.664, -0.315], [4.614, 0.888, 0.315], [6.152, 3.552, 0.315], [1.538, 0.888, 0.315], [3.076, 3.552, 0.315], [4.614, 0.888, 2.203], [6.152, 3.552, 2.203], [1.538, 0.888, 2.203], [3.076, 3.552, 2.203], [3.076, 1.776, 2.826], [4.614, 4.44, 2.826], [6.152, 1.776, 2.826], [7.69, 4.44, 2.826], [3.073, 1.775, 4.718], [4.613, 4.442, 4.716], [6.156, 1.772, 4.716], [7.688, 4.44, 4.715], [4.615, 0.893, 5.352], [6.147, 3.546, 5.344], [1.54, 0.885, 5.373], [3.076, 3.552, 5.352], [6.151, 3.546, 7.22], [4.614, 0.886, 7.232], [3.067, 3.559, 7.231], [1.547, 0.878, 7.273], [6.17, 5.306, 7.861], [1.533, 2.663, 7.858], [6.148, 0.004, 7.876], [4.604, 2.672, 7.879], [7.681, 2.924, 9.713], [6.444, 5.137, 9.725], [8.965, 5.236, 9.745], [4.567, 2.714, 9.742], [2.994, 1.706, 11.094], [6.168, 1.831, 11.114], [4.564, 4.555, 11.174], [2.905, 3.59, 12.734], [6.83, 4.176, 12.838], [3.989, 1.476, 13.615], [4.462, 4.007, 14.415], [6.729, 1.494, 14.052], [6.561, 5.027, 15.06], [1.684, 0.549, 16.522], [4.975, 0.755, 16.494], [3.046, 3.169, 16.564], [6.314, 3.235, 16.551], [4.733, 2.404, 18.763], [1.538, 2.238, 18.752], [6.344, 5.256, 18.985], [3.184, 4.976, 18.787]]}, "structure_relaxed_in_r2scan": {"lattice_angstrom": [[6.152, 0.0, 0.0], [3.076, 5.327, 0.0], [2.722, 0.708, 36.559]], "species": ["Pb", "Pt", "Pt", "Pt", "Si", "Pt", "Pt", "Pt", "Si", "Si", "Si", "Si", "Si", "C", "C", "C", "C", "Si", "Si", "Si", "Si", "C", "C", "C", "C", "Si", "Si", "Si", "Si", "C", "C", "C", "C", "Si", "Si", "Si", "Si", "C", "C", "C", "C", "Si", "Si", "Si", "Si", "C", "C", "C", "C", "Si", "Si", "Si", "Si", "C", "C", "C", "C", "Si", "Si", "Si", "Si", "C", "C", "C", "C", "Si", "Si", "Si", "Si", "C", "C", "C", "C", "Si", "Si", "Si", "Si", "Pt", "Pt", "Pt", "Si", "Pt", "Pt", "Pt", "Pb", "Si", "Pt", "Pt", "Pb", "Pt", "Pt", "Pt", "Pb", "Pt"], "cartesian_positions_angstrom": [[3.406, 0.752, -15.461], [1.813, 3.234, -15.602], [5.222, 2.921, -15.65], [3.724, 4.794, -14.247], [6.656, 1.803, -14.151], [4.784, 2.548, -12.797], [6.038, 5.198, -12.747], [2.023, 2.894, -12.744], [5.304, 0.093, -12.559], [1.582, 2.678, -10.437], [4.638, 2.654, -10.428], [6.145, 5.312, -10.406], [6.116, 0.006, -10.347], [1.53, 0.894, -9.805], [6.178, 3.538, -9.77], [3.108, 3.557, -9.745], [4.579, 0.894, -9.724], [6.163, 3.547, -7.882], [1.537, 0.891, -7.887], [3.088, 3.554, -7.868], [4.599, 0.89, -7.858], [4.626, 4.443, -7.248], [6.15, 1.772, -7.248], [7.696, 4.438, -7.241], [3.066, 1.78, -7.235], [3.072, 1.777, -5.349], [4.619, 4.442, -5.356], [6.152, 1.775, -5.356], [7.691, 4.438, -5.354], [4.613, 0.888, -4.717], [6.154, 3.551, -4.716], [1.536, 0.888, -4.714], [3.079, 3.554, -4.716], [4.614, 0.888, -2.832], [6.152, 3.552, -2.832], [1.538, 0.888, -2.832], [3.076, 3.552, -2.832], [0.0, 0.0, -2.209], [7.69, 2.664, -2.209], [6.152, 5.327, -2.209], [4.614, 2.664, -2.209], [0.0, 0.0, -0.315], [7.69, 2.664, -0.315], [6.152, 5.327, -0.315], [4.614, 2.664, -0.315], [4.614, 0.888, 0.315], [6.152, 3.552, 0.315], [1.538, 0.888, 0.315], [3.076, 3.552, 0.315], [4.614, 0.888, 2.203], [6.152, 3.552, 2.203], [1.538, 0.888, 2.203], [3.076, 3.552, 2.203], [3.076, 1.776, 2.826], [4.614, 4.44, 2.826], [6.152, 1.776, 2.826], [7.69, 4.44, 2.826], [3.076, 1.778, 4.72], [4.615, 4.447, 4.716], [6.16, 1.775, 4.717], [7.69, 4.444, 4.714], [4.619, 0.896, 5.349], [6.15, 3.552, 5.34], [1.545, 0.889, 5.376], [3.078, 3.559, 5.351], [6.153, 3.558, 7.213], [4.62, 0.893, 7.229], [3.072, 3.569, 7.231], [1.554, 0.887, 7.283], [6.181, 5.314, 7.863], [1.532, 2.679, 7.85], [6.153, 0.014, 7.881], [4.609, 2.678, 7.868], [7.643, 2.918, 9.713], [6.45, 5.158, 9.743], [9.001, 5.298, 9.767], [4.587, 2.686, 9.73], [2.983, 1.762, 11.078], [6.171, 1.861, 11.155], [4.569, 4.507, 11.164], [2.914, 3.567, 12.773], [6.853, 4.136, 12.878], [4.031, 1.427, 13.545], [4.503, 3.924, 14.411], [6.784, 1.435, 14.118], [6.568, 5.072, 15.07], [1.679, 0.338, 16.581], [5.012, 0.823, 16.441], [2.941, 3.103, 16.498], [6.31, 3.273, 16.543], [4.677, 2.516, 18.656], [1.364, 2.059, 18.684], [6.349, 5.369, 19.116], [3.034, 4.903, 18.744]]}}], "notes_on_the_results": {"notes": ["in its cell the two crystals have mixed, so the interface isn't abrupt: the barrier there is that of the mixed layer found, and not of the contact's own crystal and face, and the interface energy includes the heat of that reaction, as far as this thin cell and short search let it go", "the search could add or remove atoms at the chemical potentials given, as if from a reservoir, and the interface energy includes what that gained; had the two crystals been their only source, with pure elements left over, the same cells would give 0.20 J/m², or less if those elements reacted in turn"]}, "run_times": ["structure search with the learned potential PET-MAD (94 atoms): 587 s on 16 vCPUs (AMD EPYC).", "r²SCAN relaxation in our DFT code (94 atoms): 132 s on 16 vCPUs (AMD EPYC).", "r²SCAN single point in our DFT code (94 atoms): 212 s on 16 vCPUs (AMD EPYC)."]}